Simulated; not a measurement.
{"formula": "Ta2Pt9Zn", "space_group": "P4/mmm", "property": "relaxed structure and formation energy", "method": {"name": "r²SCAN", "program": "our DFT code", "known_error": "On alloys and other crystals with few anions or none in our tests, it missed measured formation enthalpies by 0.05 eV per atom and volumes by 1.5% on average. Its competing phases and elements may have used any of our builds. Put on one zero, their energies agreed within 0.13 meV per atom in nine of ten, but about one magnetic run in fifty ended in another state."}, "notes": ["A learned potential took the relaxation's first steps, and DFT finished it. No distortion of lower symmetry was looked for, except any that an order of spins or orbitals brings, so the crystal may be unstable against one.", "The values with spin–orbit coupling rest on a further run, with no atom moved. All the others leave it out. In our tests on six compounds, our DFT code and VASP differed by 0.01 eV per atom on average in the coupling's effect on the formation energy.", "The hull is built from a list of measured and predicted phases of these elements, in the same method. Most of those were relaxed by a learned potential and then loosely by DFT, which in a few left the potential's cell as it was.", "In our tests the cohesive energies of 22 transition metals missed by 0.4 eV per atom on average, and a compound carries its elements' errors in proportion.", "The states at the Fermi level are averaged over about 0.1 eV.", "A label such as Pt1 counts that element's sites, in the structure's order.", "The formation energy is relative to bcc Ta, fcc Pt and hcp Zn.", "Our list of phases has no other structure of this formula, so none was compared."], "values": {"formation_energy_eV_per_atom": -0.668, "energy_above_hull_meV_per_atom": 16, "cohesive_energy_eV_per_atom": 6.38, "band_gap_eV": 0.0, "states_at_fermi_level_per_eV_per_atom": 0.09, "unenhanced_sommerfeld_coefficient_mJ_per_K2_per_mol_of_atoms": 0.21, "density_g_per_cm3": 19.64, "volume_Å3_per_atom": 15.38, "magnetic_order": "none", "formation_energy_with_spin_orbit_eV_per_atom": -0.647, "band_gap_with_spin_orbit_eV": 0.0, "states_at_fermi_level_with_spin_orbit_per_eV_per_atom": 0.1, "dimensions_of_bonding": 3, "is_polar": false, "nearest_neighbours_Å": {"Ta–Pt": 2.7, "Pt–Pt": 2.78, "Pt–Zn": 2.8}, "neighbours": {"Ta": "12 Pt (4 at 2.70, 4 at 2.80 and 4 at 2.86 Å) [cuboctahedron]", "Pt1": "4 Zn at 2.80 Å and 8 Pt at 2.81 Å [cuboctahedron]", "Pt2": "8 Pt (4 at 2.78 and 4 at 2.80 Å) and 4 Ta at 2.86 Å [cuboctahedron]", "Pt3": "8 Pt at 2.78 Å and 4 Ta at 2.80 Å [cuboctahedron]", "Pt4": "2 Ta at 2.70 Å, 8 Pt (2 at 2.78, 4 at 2.80 and 2 at 2.81 Å) and 2 Zn at 2.81 Å [cuboctahedron]", "Zn": "12 Pt (4 at 2.80 and 8 at 2.81 Å) [cuboctahedron]"}, "shortest_distances_of_other_pairs_Å": {"Ta–Zn": 3.82, "Ta–Ta": 3.96, "Zn–Zn": 3.96}, "lowest_mixture_of_other_formulas": [{"formula": "TaPt6Zn", "space_group": "P4/mmm", "share_of_atoms": 0.667, "formation_energy_eV_per_atom": -0.643, "structure_is_from": "Alexandria"}, {"formula": "TaPt3", "space_group": "P2_1/m", "share_of_atoms": 0.333, "formation_energy_eV_per_atom": -0.769, "structure_is_from": "the Materials Project"}], "energy_above_that_mixture_meV_per_atom": 16}, "structure": {"cell": {"a": 3.96, "c": 11.774}, "sites": [["Ta", "2g", 0, 0, 0.3245], ["Pt", "1c", 0.5, 0.5, 0], ["Pt", "2e", 0, 0.5, 0.5], ["Pt", "2h", 0.5, 0.5, 0.3347], ["Pt", "4i", 0, 0.5, 0.1692], ["Zn", "1a", 0, 0, 0]], "relaxed_in": "r²SCAN", "before_relaxation": {"source": "a calculated one from the Alexandria database", "space_group": "P4/mmm", "cell": {"a": 3.989, "c": 11.879}, "sites": [["Ta", "2g", 0, 0, 0.3249], ["Pt", "1c", 0.5, 0.5, 0], ["Pt", "2e", 0, 0.5, 0.5], ["Pt", "2h", 0.5, 0.5, 0.3349], ["Pt", "4i", 0, 0.5, 0.1696], ["Zn", "1a", 0, 0, 0]]}}, "notes_on_the_results": {"notes": ["No lower state came from starting with parallel spins.", "Its electrons could fill whole bands, but these overlap the next by at least 0.97 eV."]}, "run_times": {"relaxation_and_ground_state": ["The learned potential PET-MAD, first guess at the structure, which DFT may not use (12 atoms): 11 s on 4 vCPUs (AMD EPYC).", "Our DFT code, r²SCAN single point, 5 runs (12 atoms): from 9 s (50 k-points, spin-polarised) to 20 s (243 k-points, spin-polarised, light settings) on 4 vCPUs (AMD EPYC), summing to 73 s.", "Our DFT code, r²SCAN relaxation (12 atoms, 196 k-points, 5 steps): 12 s on 16 vCPUs (AMD EPYC).", "Our DFT code, r²SCAN single point with band energies (12 atoms, 256 k-points, bands at 126 k-points): 14 s on 16 vCPUs (AMD EPYC).", "Our DFT code, r²SCAN single point with density of states (12 atoms, 150 k-points, 1,200-point k-mesh for the density of states): 11 s on 16 vCPUs (AMD EPYC).", "Our DFT code, r²SCAN+SOC single point with density of states (12 atoms, 150 k-points, 1,200-point k-mesh for the density of states): 38 s on 16 vCPUs (AMD EPYC).", "Together these used 26 vCPU-minutes."]}}